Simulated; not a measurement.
{"formula": "SrPdWO6", "space_group": "P312", "property": "band gap", "method": {"name": "HSE06, without phonons or spin–orbit coupling, but for the values that name the coupling", "program": "dft", "known_error": "We have no test on such crystals, and in our tests on nine compounds of Pd, Pt or Ir without moments, none an oxide, fluoride or chloride, HSE06 missed the measured gap by 0.3 eV on average, either way."}, "notes": ["If this gap lies between the filled and the empty d levels of Pd, excitations within that shell can absorb light far below it.", "HSE06's band edges were sought on its k-mesh, at points where the ground state's bands lie at or near their edges, and where its own levels pointed to a narrower gap. So a place that symmetry doesn't fix is usually taken from those bands, and is only rough.", "The change that spin–orbit coupling makes to the gap is from HSE06 made self-consistent with it.", "Coordinates of k are in the reciprocal axes of the conventional cell."], "structure": {"cell": {"a": 5.215, "c": 5.342}, "sites": [["Sr", "1a", 0, 0, 0], ["Pd", "1d", "1/3", "2/3", 0.5], ["W", "1f", "2/3", "1/3", 0.5], ["O", "6l", 0.3824, 0.0112, 0.702]], "relaxed_in": "r²SCAN", "starting_structure": "a calculated one from the Alexandria database"}, "values": {"band_gap_eV": 3.18, "gap_type": "indirect", "valence_top_at": "near k = (0.33, 0.33, 0.02)", "conduction_bottom_at": "near k = (0.67, −0.33, 0.43)", "least_direct_gap_eV": 3.29, "least_direct_gap_at": "K", "band_gap_with_spin_orbit_eV": 3.11, "least_direct_gap_with_spin_orbit_eV": 3.2}, "ground_state": {"method": "r²SCAN", "program": "dft", "energy_above_hull_meV_per_atom": 86, "band_gap_eV": 1.93, "band_gap_with_spin_orbit_eV": 1.87, "magnetic_order": "none"}, "run_times": {"this_property": ["HSE06 single point with band energies, 2 runs (9 atoms): 20 s (48 k-points, bands at 3 k-points) and 34 s (81 k-points, bands at 5 k-points) on 16 vCPUs.", "HSE06+SOC single point with band energies (9 atoms, 48 k-points, bands at 3 k-points): 82 s on 16 vCPUs (AMD EPYC).", "Together these used 36 vCPU-minutes."]}}